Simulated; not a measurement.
{"formula": "Na2Sn3I8", "space_group": "C2/m", "property": "Bader charges", "method": {"name": "r²SCAN+rVV10, with Bader's analysis of the density", "program": "our DFT code", "known_error": "In our tests on over 100 crystals, our DFT code's and VASP's mean charges of an element differed by 0.01 e in the median, and by about 0.3 e at most, in perchlorates, where our DFT code's match a calculation with all the electrons."}, "notes": ["Sites are numbered by element in the order of the structure's list, and are given only where an element's atoms differ by 0.05 e or more.", "A Bader charge is not an oxidation state: in a salt it's usually smaller, and in an alloy it also counts how the atoms share the space.", "Our own script averages the atoms' charges, and gives any maximum of the density on a bond between two like atoms of a non-metal or metalloid to those atoms.", "The values leave out spin–orbit coupling.", "The remaining notes are on the crystal's structure and ground state.", "The gap of a halide in r²SCAN+rVV10 is typically 25 to 35% too narrow, by our tests.", "With spin–orbit coupling a gap in r²SCAN+rVV10 is usually too narrow, so it needn't be nearer the real one than the gap without."], "caution": "The crystal's structure or ground state is in some doubt; see the notes after the results.", "values": {"mean_charges_e": {"Na": 0.86, "Sn": 0.98, "I": -0.59}, "charges_of_unlike_sites_e": {"I1": -0.55, "I2": -0.55, "I3": -0.62}, "mean_basin_volumes_Å3": {"Na": 10.2, "Sn": 25.3, "I": 51.8}}, "structure": {"cell": {"a": 14.576, "b": 9.041, "c": 7.831, "beta": 90.83}, "sites": [["Na", "4i", 0.2698, 0, 0.9818], ["Sn", "2a", 0, 0, 0], ["Sn", "4h", 0, 0.2531, 0.5], ["I", "4i", 0.1327, 0, 0.3252], ["I", "4i", 0.3762, 0, 0.639], ["I", "8j", 0.1281, 0.2418, 0.8322]], "relaxed_in": "r²SCAN+rVV10", "starting_structure": "a calculated one from the Alexandria database"}, "ground_state": {"method": "r²SCAN+rVV10", "program": "our DFT code", "energy_above_hull_meV_per_atom": 29, "magnetic_order": "none"}, "notes_on_the_results": {"notes": ["The remaining notes are on the crystal's structure and ground state.", "The crystal's relaxation moved far from the starting structure."]}, "run_times": {"this_property": ["Our DFT code, r²SCAN+rVV10 single point with Bader charges (13 atoms, 80 k-points): 13 s on 16 vCPUs (Intel Xeon)."]}}